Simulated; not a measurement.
{"step": "Ti(N(CH3)2)2Cl2* + AlH2* → Ti(N(CH3)2)2Cl* + AlH2Cl*", "face": "γ-TiAl(110)", "about": "Part of a network of reactions for the thermal atomic layer deposition of TiAl on itself. The slab was cut from the crystal at rev-vdW-DF2's lattice (a = 2.808, c = 4.064 Å), and is 8.4 Å thick, with its lowest 57% of atoms held and Al outermost. Its indices are those of the usual four-atom cell, whose a is √2 times that one. In rev-vdW-DF2 it had the lowest surface energy, by only 1 to 3%, of 8 endings of 5 low-index faces that aren't polar, each in its smallest cell, at chemical potentials midway between those of the film's equilibria with its two neighbouring solids. In rev-vdW-DF2's tests of this slab with Cl, CO and an adatom, a finer k-mesh than the energies' moved an energy of adsorption by up to 0.02 eV (1.3%), a wider cell (where the site was the same) by 0.02 eV (1.4%), and more held layers by 0.09 eV (6.0%), where the percentages are of those energies' mean size. The film is taken to be this form of the crystal, though it may grow in another, or be amorphous. The clean slab has no moment in rev-vdW-DF2, but r²SCAN+rVV10 has a magnetic state that is 5 meV an atom lower, which isn't used.", "method": "Plane-wave PAW DFT in our DFT code. rev-vdW-DF2 made the structures and vibrations, from starts that learned potentials proposed, and r²SCAN+rVV10, optB88-vdW and RPBE are single points on those structures. optB88-vdW is close kin to rev-vdW-DF2, so their agreement shows little, and RPBE has no dispersion, so it binds large fragments too weakly. A star marks what is adsorbed. Each fragment is alone in its cell on a clean face, where a film that grows is crowded and rough. Energies are electronic, with no zero-point energy unless they say so. The slab is Al64Ti48, with its lowest 64 atoms held, in a cell of 1.83 nm² by 25 Å, with a dipole correction. Its k-mesh is 2×2 shifted for structures and 2×2 shifted for energies, which are extrapolated from a Gaussian smearing of 0.2 eV. Each energy had a search for lower electronic states. rev-vdW-DF2's also tested for a magnet, and the other methods have spin only where it found one. Wavenumbers are with the slab held still, so by the reduced mass the stretch of a bond to one of its atoms is too low, by up to about half where that atom is much the lighter. Reactants and products are each at their lowest found, and apart, from runs that aren't among those timed here. For a metal complex that any cycle doses, a whole silane, H2, O2, O3 and N2O, that is only among the forms in which it lands from the gas. Atoms count as bonded within 1.22 times the sum of their covalent radii plus 0.1 Å, and hollows of different stacking aren't told apart.", "search": "The learned potential PET-MAD began 18 scans and 40 guesses with the bonds half made, and refined the lowest, which it also tried at 24 other places. Another learned potential climbed from 32 copies of the lowest tops. DFT tried 3 of the lowest paths, and a lower one may exist. Moves between sites and conformers are taken to be faster than the step. One calculator jumped between all these structures, which is the likely cause of any warning on its trajectory's energy.", "known_errors": ["Against 15 barriers of small molecules on Ru, Rh, Ir and NiAl, derived from measurements (three are those of functionals that match molecular beams, one of them RPBE), the mean absolute error was 0.41 eV (46% of the mean size) in rev-vdW-DF2, 0.50 (55%) in r²SCAN+rVV10, 0.35 (39%) in optB88-vdW and 0.16 (18%) in RPBE. On average rev-vdW-DF2 put the 7 from the gas 0.56 eV (77%) too low, the 5 splittings on the surface 0.29 eV (31%) too low and the 3 recombinations 0.28 eV (22%) too high. In rev-vdW-DF2, 29 differences between them of over 0.2 eV (0.87 on average) were 58% off, and 86% had the right sign. So rev-vdW-DF2 missed our pass mark (0.2 eV and 25%, with differences under 50% off and 85% right in sign). RPBE met it. Trends between faces are barely tested. No measured case had a halogen, a precursor or a large ligand, or was on Mo or a silicide.", "In all 26 whole reactions that were checked against tabulated enthalpies (of metal halides, carbonyls and RuO₄), all four methods put the way from the gaseous precursor to the film too far uphill, by a mean 1.6 to 1.9 eV a molecule (47% to 57% of the mean size). Their spread doesn't show this error, and how it's shared among the steps is unknown.", "A random 162 steps were searched again on PET-MAD alone, about three times as hard and from another seed. In rev-vdW-DF2 its top was over 0.1 eV lower (about 14% of a typical barrier) in 24, and that much higher in 11. Only 10 of the lower ones were converged saddles that lead to the products, and those were at most 0.5 eV lower.", "As a test of the program alone, VASP made r²SCAN+rVV10 single points on the same structures for 1099 steps of smaller fragments without spin. Its barriers differed from our DFT code's by a mean 0.004 eV (0.6% of their mean size), and by at most 0.03."], "outcome": "The top is a saddle that was converged on DFT's forces, with a negative curvature along its mode. DFT relaxations from its two sides gave the structures before and after it. Those could stop at 0.05 eV/Å, so either may be a shelf and no true minimum.", "top_above_the_reactants_eV": {"rev-vdW-DF2": 0.55, "r²SCAN+rVV10": 0.59, "optB88-vdW": 0.55, "RPBE": 0.52, "range": "0.07 eV, 13% of their mean size (0.04 eV without RPBE)"}, "reaction_energy_eV": {"rev-vdW-DF2": -0.22, "r²SCAN+rVV10": -0.25, "optB88-vdW": -0.19, "RPBE": -0.44, "range": "0.25 eV, 91% of their mean size (0.06 eV without RPBE)", "signs": "agree"}, "rates": {"about": "By transition-state theory, at kT/h over the highest in free energy of the top and the two sides, with no tunnelling, diffusion or count of equivalent paths. Where two fragments meet, a constant is per site, and is to be multiplied by both coverages. The adsorbate's atoms vibrate harmonically on a rigid slab, with imaginary modes and those under 50 cm⁻¹ raised to that, which understates the entropy of what is loosely bound.", "°C": [200, 300, 400], "forward": {"rev-vdW-DF2_zero_point_change_to_the_top_eV": -0.02, "rev-vdW-DF2_prefactor_over_the_top_at_300_°C_per_s": "6.0e+12", "log10_rate_constant_per_s": {"rev-vdW-DF2": [7.1, 8.1, 8.8], "r²SCAN+rVV10": [6.7, 7.8, 8.6], "optB88-vdW": [7.1, 8.1, 8.8], "RPBE": [7.4, 8.3, 9.0], "range": [0.7, 0.5, 0.4], "range_without_RPBE": [0.4, 0.3, 0.2]}}, "backward": {"rev-vdW-DF2_zero_point_change_to_the_top_eV": -0.01, "rev-vdW-DF2_prefactor_over_the_top_at_300_°C_per_s": "1.7e+11", "log10_rate_constant_per_s": {"rev-vdW-DF2": [3.1, 4.6, 5.6], "r²SCAN+rVV10": [2.5, 4.0, 5.1], "optB88-vdW": [3.4, 4.8, 5.8], "RPBE": [1.1, 2.9, 4.1], "range": [2.3, 1.9, 1.7], "range_without_RPBE": [0.9, 0.8, 0.7]}}}, "in_rev-vdW-DF2": {"apart": {"Ti(N(CH3)2)2Cl2*": "Ti to 4 Al and 1 Ti; N to 1 Al (×2); Cl to 1 Al (×2)", "AlH2*": "Al to 4 Al and 1 Ti; H to 1 Al", "AlH2Cl*": "Al to 4 Al and 1 Ti; H to 1 Al and 2 Ti; H to 1 Al", "Ti(N(CH3)2)2Cl*": "Ti to 4 Al and 1 Ti; N to 1 Al (×2)"}, "along_the_path": {"before": {"eV_against_the_top_on_the_structures_mesh": -0.51, "parting_Ti1–Cl20_Å": 2.37, "forming_Cl20–Al22_Å": 3.33, "bonded": "Ti to 4 Al and 1 Ti; N to 1 Al (×2); Cl to 1 Al (×2); Al to 4 Al and 1 Ti; H to 1 Al"}, "top": {"eV_against_the_top_on_the_structures_mesh": 0.0, "parting_Ti1–Cl20_Å": 3.4, "forming_Cl20–Al22_Å": 2.34, "bonded": "Ti to 4 Al and 1 Ti; N to 1 Al (×2); Cl to 1 Al (×2); Al to 4 Al and 1 Ti; H to 1 Al"}, "after": {"eV_against_the_top_on_the_structures_mesh": -0.62, "parting_Ti1–Cl20_Å": 4.9, "forming_Cl20–Al22_Å": 2.18, "bonded": "Ti to 4 Al and 1 Ti; N to 1 Al (×2); Cl to 1 Al; Al to 4 Al and 1 Ti; H to 1 Al (×2)"}}, "at_the_top": {"bonds_to_the_slab_Å": {"Ti1–Ti(s)": [2.74], "Ti1–Al(s)": [2.84, 2.86, 2.88, 3.0], "N6–Al(s)": [1.99], "N15–Al(s)": [1.98], "Cl20–Al(s)": [2.69], "Cl21–Al(s)": [2.42], "Al22–Al(s)": [2.67, 2.79, 2.94, 3.07], "Al22–Ti(s)": [2.76], "H24–Al(s)": [1.76]}, "own_bonds_Å": {"Ti1–N6": 2.19, "C2–N6": 1.48, "N6–C7": 1.48, "Ti1–N15": 2.24, "C11–N15": 1.48, "N15–C16": 1.48, "Ti1–Cl21": 2.4, "Cl20–Al22": 2.34, "Al22–H23": 1.61, "Al22–H24": 1.8}, "bader_charge_e": -2.11, "bader_charges_e": {"Ti1": 1.21, "C2": 0.28, "N6": -1.35, "C7": 0.3, "C11": 0.29, "N15": -1.36, "C16": 0.3, "Cl20": -0.84, "Cl21": -0.74, "Al22": 1.37}, "work_function_eV": {"clean": 4.27, "with_it": 4.15}, "d_band_centre_of_the_bonded_atoms_when_clean_eV": 1.13, "largest_move_of_a_slab_atom_Å": 0.21, "wavenumbers_cm-1": "89i 58 73 83 109 119 132 143 166 176 178 183 190 193 208 218 237 243 260 267 289 291 297 312 317 328 397 412 451 474 500 526 620 882 888 1008 1015 1066 1069 1087 1088 1099 1120 1122 1192 1198 1246 1383 1384 1412 1412 1416 1421 1435 1436 1437 1444 1450 1451 1742 2853 2864 2898 2900 2922 2932 2948 2951 3025 3029 3031 3050", "structure_Å": "Ti1 0.00 0.00 1.56; C2 -2.72 0.88 2.66; H3 -2.53 1.74 2.01; H4 -2.37 1.12 3.68; H5 -3.82 0.75 2.72; N6 -2.09 -0.34 2.13; C7 -2.53 -1.46 2.99; H8 -2.24 -2.43 2.56; H9 -3.63 -1.44 3.08; H10 -2.10 -1.39 4.01; C11 2.91 -0.50 2.71; H12 2.62 -0.71 3.75; H13 3.98 -0.19 2.72; H14 2.83 -1.43 2.13; N15 2.08 0.58 2.13; C16 2.43 1.81 2.90; H17 3.52 1.88 3.00; H18 1.98 1.79 3.91; H19 2.09 2.71 2.38; Cl20 -0.39 3.20 2.63; Cl21 0.38 -2.21 2.43; Al22 0.15 5.15 1.45; H23 -0.40 6.30 2.45; H24 1.90 5.41 1.82; Ti(s) -0.05 0.07 -1.17; Al(s) 2.32 0.90 0.19; Al(s) -2.42 -0.73 0.21; Al(s) -0.02 2.58 0.03; Al(s) -0.13 -2.46 0.08; Ti(s) 0.02 5.00 -1.30; Al(s) 2.40 5.83 0.19; Al(s) 0.08 7.51 -0.03; Al(s) -2.33 4.18 -0.07"}}, "notes": ["Whatever has over nine atoms other than H is in a wider cell than the rest. Each energy is taken against its own cell's clean slab."], "doubts": ["Some of these results are doubtful; see the notes after them."], "notes_on_the_results": {"doubts": ["AlH2Cl* is 0.14 eV higher in rev-vdW-DF2 in the lowest pose found with no bond past the usual limit."]}, "run_times": ["a search for a fragment's poses with the learned potential PET-MAD (133 atoms): 1,785 s on 16 vCPUs (AMD EPYC).", "a search for a step's saddles with the learned potential PET-MAD (136 atoms): 2,399 s on 16 vCPUs (Intel Xeon).", "rev-vdW-DF2 search for a saddle and its ends in our DFT code, with the learned potential PET-MAD choosing the steps, 2 runs (136 atoms): 1,006 to 1,440 s each on 16 vCPUs (AMD EPYC).", "rev-vdW-DF2 relaxation of a slab in our DFT code (112 atoms): 58 s on 16 vCPUs (AMD EPYC).", "rev-vdW-DF2 single point on a slab in our DFT code, with a search for lower electronic states, 3 runs (112 to 136 atoms): 33 to 1,221 s each on 16 vCPUs (AMD EPYC, Intel Xeon).", "r²SCAN+rVV10 single point on a slab in our DFT code, with a search for lower electronic states, 2 runs (112 to 136 atoms): 116 to 250 s each on 16 vCPUs (AMD EPYC, Intel Xeon).", "optB88-vdW single point on a slab in our DFT code, with a search for lower electronic states, 2 runs (112 to 136 atoms): 92 to 192 s each on 16 vCPUs (Intel Xeon).", "RPBE single point on a slab in our DFT code, with a search for lower electronic states, 2 runs (112 to 136 atoms): 26 to 57 s each on 16 vCPUs (AMD EPYC, Intel Xeon).", "searches for saddles and their ends with a learned potential, and not DFT (136 atoms): 38 s on one shared H100.", "rev-vdW-DF2 force constants of an adsorbate by finite differences in our DFT code, 4 runs (136 atoms): 803 to 2,789 s each on 16 vCPUs (AMD EPYC, Intel Xeon)."]}